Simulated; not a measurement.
{"material": "amorphous Hf₈₆Al₁₄ oxide", "family": "amorphous high-κ oxides", "design": {"base": "Hf", "second": "Al", "second_percent": 14, "third": null, "third_percent": 0, "fourth": null, "fourth_percent": 0, "nitrogen": 0}, "nominal_atomic_percent": {"Al": 4.78, "Hf": 29.35, "O": 65.87}, "method": "The learned potential PET-MAD-S 1.6 cooled 6 melts of about 99 atoms (starting temperature 4000 to 4400 K) at 87 to 260 K/ps, with its pressure corrected to DFT's, to 45% of their starting temperature, and then to 300 K in a few ps. r²SCAN+rVV10 then relaxed each glass's atoms and volume at 0 K. Springs kept the hot anions from pairing. So fast a quench leaves more disorder than a real glass has, and the composition may really crystallise or unmix. VASP then calculated the cells in r²SCAN+rVV10 at one k-point, without spin. A cell counts as relaxed if no force is over 0.15 eV/Å. A learned potential proposes how the ions follow a strain or a field, and directions in which it slides are pinned. That can leave one cell's modulus a fifth too high. The moduli are Voigt's averages, an upper bound. Neighbours are counted within 1.32 times the cation's usual distance to its three nearest anions, and their means are over the cations. The mean bond length averages each kind of bond's median. The formation energy is from the elements' crystals and molecules, whose runs had their own cutoff and k-meshes, with no correction. The electrons' responses are plain r²SCAN's. The spectrum is of independent electrons on a finer mesh, with the empty bands raised by HSE06's shift. Tauc's line is fitted where α is 30,000 to 200,000 per cm, and no gap is given where it ends well below the cells' lowest transitions. The index is at 633 nm, from ε∞ in a finite field, with that spectrum's dispersion.", "check_against_measurements": {"summary": "Against measurements on dense films and bulk glasses of oxides and oxynitrides, this method's mean error, and its root-mean-square error in a change, were: density 1% low and 5% (45 cases); Young's modulus 18% low and 21% (29 cases); index 1% high and 3% (34 cases); dielectric constant κ 3% low and 37% (76 cases); Tauc gap 13% low and 23% (31 cases, and 1 with no value). Over amorphous materials of all sorts, they were 1% high and 2% for 50 bond lengths, and 1% high and 13% for 53 coordination numbers. No formation energy or thermal conductivity was compared.", "properties": {"density": {"bar": "met", "least_change_taken_as_resolved": "12%"}, "Young's modulus": {"bar": "missed, with an error in a change of 21% (23% among films), against a bar of 11% and 64% for predicting no change", "least_change_taken_as_resolved": "26%"}, "refractive index": {"bar": "missed, with an error in a change of 4.1% among films, against a bar of 3.5% and 19% for predicting no change", "least_change_taken_as_resolved": "7%"}, "dielectric constant κ": {"bar": "missed, with an error in a change of 37% (45% among films), against a bar of 15% and 90% for predicting no change", "least_change_taken_as_resolved": "57%"}, "Tauc gap": {"bar": "missed, with an error in a change of 23%, against a bar of 9% and 39% for predicting no change", "least_change_taken_as_resolved": "26%"}, "mean bond length": {"bar": "missed, with an error in a change of 2.7% among films, against a bar of 2% and 22% for predicting no change", "least_change_taken_as_resolved": "4%"}, "mean coordination number": {"bar": "missed, with an error in a change of 13% (15% among films), against a bar of 10% and 69% for predicting no change", "least_change_taken_as_resolved": "17%"}}}, "density_g_per_cm3": {"mean": 8.807, "standard_error": 0.096, "cells": 6}, "youngs_modulus_gpa": {"mean": 154.401, "standard_error": 8.077, "cells": 5}, "refractive_index": {"mean": 2.043, "standard_error": 0.011, "cells": 4}, "static_dielectric_constant": {"mean": 17.547, "standard_error": 0.995, "cells": 4}, "tauc_gap_ev": {"mean": 5.542, "standard_error": 0.049, "cells": 4}, "mean_coordination": {"mean": 6.177, "standard_error": 0.064, "cells": 6}, "mean_bond_length_angstrom": {"mean": 2.078, "standard_error": 0.006, "cells": 6}, "formation_energy_ev_per_atom": {"mean": -3.667, "standard_error": 0.007, "cells": 6}, "reuss_lower_bound_on_youngs_modulus_gpa": 140.388, "neighbours": {"Al": {"O": {"number": 4.75, "median_distance_angstrom": 1.82}}, "Hf": {"O": {"number": 6.406, "median_distance_angstrom": 2.108}}, "O": {"Al": {"number": 0.339, "median_distance_angstrom": 1.82}, "Hf": {"number": 2.86, "median_distance_angstrom": 2.108}}}, "spectrum": {"note": "Near and below the gap it includes the defect states that so fast a quench leaves.", "photon_energy_ev": [4.5, 5.0, 5.5, 6.0, 6.5, 7.0, 7.5, 8.0, 8.5], "epsilon_2": [0.0, 0.0, 0.022, 0.268, 0.986, 2.395, 3.839, 4.855, 5.197]}, "notes_on_the_results": {"remarks": ["1 of the 6 melts showed Bragg peaks at first, and ended amorphous only when cooled again, faster.", "Cell 6 gave no elastic constants. They came out unstable, which this method's noise can cause.", "HSE06's highest filled and lowest empty levels at Γ, which may be a defect's, lie 5.51, 5.32, 5.29, 5.77 eV apart in the cells. It puts the six levels on each side of the gap 1.12 eV further apart, on average, than r²SCAN does.", "Tauc's line is fitted to the cells' mean r²SCAN spectrum of independent electrons, raised by that much, where α is 30,000 to 200,000 cm⁻¹. α first reaches 10,000 cm⁻¹ at 5.75 eV and 100,000 cm⁻¹ at 6.40 eV.", "The cells' own indices are 2.068, 2.051, 2.014, 2.039, and those cells' mean density is 8.808 g/cm³."]}, "run_times": ["melt and quench on the learned potential PET-MAD-S 1.6 (with VASP's single points, to correct its pressure), 3 runs (97 atoms): 2,963 to 7,247 s each on 4 vCPUs (AMD EPYC, Intel Xeon).", "r²SCAN+rVV10 relaxation in VASP, 6 runs (97 to 102 atoms): 261 to 486 s each on 16 vCPUs (AMD EPYC, Intel Xeon).", "r²SCAN response to a field in VASP, 4 runs (97 to 102 atoms): 1,093 to 2,448 s each on 16 vCPUs (AMD EPYC, Intel Xeon).", "r²SCAN+rVV10 force constants in VASP, 4 runs (97 to 102 atoms): 506 to 1,133 s each on 16 vCPUs (AMD EPYC).", "r²SCAN+rVV10 elastic constants in VASP, 5 runs (97 to 102 atoms): 752 to 1,964 s each on 16 vCPUs (AMD EPYC, Intel Xeon).", "HSE06 levels in VASP, 4 runs (97 to 102 atoms): 182 to 470 s each on 16 vCPUs (AMD EPYC, Intel Xeon).", "r²SCAN optical spectrum in VASP, 4 runs (97 to 102 atoms): 512 to 735 s each on 16 vCPUs (AMD EPYC, Intel Xeon).", "melt and quench on the learned potential PET-MAD-S 1.6, 3 runs (100 to 102 atoms): 5,685 to 9,677 s each on 4 vCPUs (AMD EPYC).", "r²SCAN+rVV10 elastic constants in VASP, with no result: 1,196 s on 16 vCPUs (AMD EPYC)."]}